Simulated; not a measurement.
{"formula": "K2NaPu3O12", "space_group": "R-3m", "property": "refractive index and optical absorption", "method": {"name": "r²SCAN by independent particles, moved to HSE06's gap, without excitons, local fields, phonons or spin–orbit coupling", "program": "dft", "known_error": "We have no test on magnets, and in our tests on 54 other crystals with direct gaps over 1.2 eV, it missed the refractive index measured below the gap by 3% on average."}, "notes": ["Spin–orbit coupling, which is left out, splits a partly filled f shell, and may change the gap and this spectrum markedly.", "The onsets share the error of HSE06's gap. We have no test on such magnets, and in our tests on four magnetic dioxides of actinides HSE06 missed the measured gap by 0.3 eV on average.", "Coordinates of k are in the reciprocal axes of the conventional cell.", "The remaining notes are on the crystal's structure and ground state.", "A partly filled 5f shell has several states in r²SCAN, and a calculation can end in one that is up to 0.1 eV per atom above the lowest, with another gap and another ranking of the magnetic orders.", "r²SCAN puts the filled 5f levels of plutonium too high and the empty ones too low, so the real gap may be much wider than r²SCAN's, as it was by 1.5 to 2 eV in our tests of three dioxides.", "With spin–orbit coupling a gap in r²SCAN is usually too narrow, so it needn't be nearer the real one than the gap without.", "r²SCAN can choose the wrong magnetic order, or give one to a crystal that really has none."], "caution": "Some of these results are doubtful; see the notes after them.", "structure": {"cell": {"a": 7.891, "c": 16.293}, "sites": [["K", "6c", 0, 0, 0.3934], ["Na", "3a", 0, 0, 0], ["Pu", "9d", 0.5, 0, 0.5], ["O", "18h", 0.1289, 0.8711, 0.1428], ["O", "18h", 0.1383, 0.8617, 0.726]], "relaxed_in": "r²SCAN", "starting_structure": "a calculated one from the Alexandria database"}, "values": {"refractive_index_at_long_wavelengths": 2.18, "electronic_permittivity": 4.75, "refractive_index_at_589_nm": 2.36, "refractive_index_at_589_nm_by_polarisation": {"across c": 2.48, "along c": 2.12}, "birefringence_at_long_wavelengths": 0.194, "birefringence_at_589_nm": 0.368, "abbe_number": null, "onset_of_direct_absorption_at_1_per_μm_eV": 2.9, "onset_above_band_gap_eV": 0.41, "onset_of_direct_absorption_at_10_per_μm_eV": 2.99, "direct_absorption_at_589_nm_per_μm": 0, "efficiency_of_an_ideal_solar_cell_0.5_μm_thick_by_direct_absorption_percent": 5.8}, "ground_state": {"method": "r²SCAN", "program": "dft", "energy_above_hull_meV_per_atom": 79, "magnetic_order": "ferrimagnetic", "kind_of_order_is_decided_in_this_method": false}, "notes_on_the_results": {"notes": ["Every transition is moved up by 1.31 eV, which makes the least direct gap 2.53 eV, as in HSE06. The band gap in HSE06 is 2.49 eV, and without a phonon or the flip of a spin nothing is absorbed between the two.", "The transition across r²SCAN's least direct gap, at the zone-boundary point k = (0, 0, 1.5), is forbidden or nearly so: its Kane energy 2|p|²/m is under 0.01 eV. The first transition at that point whose mean Kane energy is 1 eV or more lies 2.07 eV higher.", "Direct absorption that is under 1 per μm, but can still matter in a thick piece, begins at the least direct gap of 2.53 eV.", "Some polarisation reaches 1 per μm at 2.88 eV, and at 3.20 eV all of them do, a spread of 0.32 eV. By axis, it is first reached at 2.89 eV across c and 3.20 eV along c.", "Up to 10 eV, the mean ε₂, smoothed by 0.1 eV, has peaks of 6.6 at 3.5 eV and 3.4 at 6.8 eV.", "The mean index rises by 0.2099 from 656 to 486 nm, for an Abbe number of 6.5, which doesn't count, since the crystal absorbs at or near those wavelengths.", "Sunlight (AM1.5G) offers 6.3 mA/cm² above the band gap of 2.49 eV, of which a film 500 nm thick on a mirror, with no reflection at its front, absorbs 2.9. With only the radiative loss of a perfect absorber with that gap, a film's efficiency would be 5.8%. That is as uncertain as the absorption near the edge.", "The shift exceeds the gap that it corrects, so the strength of the absorption near the edge is uncertain. Where that absorption is strong, the index is uncertain too, even at long wavelengths. In a magnet one shift for all transitions is crude, and those within an ion's own shell, which colour many such crystals, are missing. With Pu, spin–orbit coupling could lower the edge by anything from almost nothing to about 1.2 eV, and no value from this spectrum is corrected for that. If p, d or f levels of Pu form a band edge, spin–orbit coupling mixes them, which can brighten a weak or forbidden transition, though not one that parity forbids, and can shrink the spread between polarisations. r²SCAN misplaces the f levels of Pu, so the transitions from or to them are unreliable.", "The order of its spins splits polarisations that the given structure makes alike, so the spread of the onsets is unsure, and the birefringence may owe something to that order.", "The remaining notes are on the crystal's structure and ground state.", "The ground state's moments on plutonium are the spins alone, without the orbital moments that spin–orbit coupling brings. The real moments on plutonium, and their order, may be quite different, or they may vanish.", "The magnetic order is undecided, since the lowest states are too close to rank with confidence."]}, "run_times": {"this_property": ["HSE06 single point with band energies, 2 runs (18 atoms, 3×3×3 k-mesh, bands at 5 k-points, spin-polarised): 3.0 to 6.5 min each on 16 vCPUs.", "PBEsol+U single point, 2 runs (18 atoms, 2×2×2 k-mesh, spin-polarised): 12 to 28 s each on 4 vCPUs (Intel Xeon).", "PBEsol+U search for the lowest filling of the orbitals (18 atoms, 2×2×2 k-mesh, spin-polarised, light settings): 17 s on 4 vCPUs (Intel Xeon).", "r²SCAN single point with independent-particle optics, 2 runs (18 atoms, 196 k-points, spin-polarised): 93 s (1 k-point for the optics, 61 empty bands) and 19 min (96 empty bands, k·p interpolation between the k-points) on 16 vCPUs.", "Together these used 8.0 vCPU-hours."]}}